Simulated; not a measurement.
{"formula": "Na2In2GeSe6", "space_group": "Cc", "property": "relaxed structure and ground state", "method": {"name": "rVV10", "program": "VASP 6.6.1", "in_general": "The crystal is relaxed with density functional theory in VASP, a plane-wave PAW code, using rVV10, a nonlocal van der Waals functional, with spin. DFT starts from a learned potential's guess (PET-MAD or PET-OMat) where that lies near the starting structure, and from the starting structure too where the guess goes far. A few collinear magnetic orders are tried wherever a moment survives, and the relaxation keeps the starting symmetry unless such an order lowers it. All this is at 0 K, for perfectly ordered crystals, without zero-point energy, spin–orbit coupling or a Hubbard U. VASP gives the energies, forces and stresses, and our own optimiser moves the atoms and the cell, with the stress corrected for the finite cutoff."}, "values": {"volume_Å3_per_atom": 29.45, "density_g_per_cm3": 4.21, "formation_energy_eV_per_atom": -0.65, "band_gap_eV": 1.07, "least_direct_gap_eV": 1.1, "magnetic_order": "none"}, "structure": {"cell": {"a": 12.917, "b": 8.15, "c": 13.045, "beta": 109.37}, "sites": [["Na", "4a", 0, 0.0782, 0], ["Na", "4a", 0.2166, 0.302, 0.6712], ["In", "4a", 0.0357, 0.4206, 0.3133], ["In", "4a", 0.3469, 0.0651, 0.0066], ["Ge", "4a", 0.2889, 0.2315, 0.2536], ["Se", "4a", 0.0172, 0.2747, 0.4861], ["Se", "4a", 0.2042, 0.0008, 0.8079], ["Se", "4a", 0.2085, 0.2645, 0.0603], ["Se", "4a", 0.2508, 0.4669, 0.3489], ["Se", "4a", 0.4108, 0.2044, 0.6257], ["Se", "4a", 0.4854, 0.2402, 0.297]], "relaxed_in": "rVV10", "starting_structure": "a measured one from the Crystallography Open Database", "before_relaxation": {"space_group": "Cc", "cell": {"a": 12.707, "b": 8.116, "c": 12.76, "beta": 108.7}, "sites": [["Na", "4a", 0, 0.0736, 0], ["Na", "4a", 0.2173, 0.317, 0.6601], ["In", "4a", 0.0325, 0.4233, 0.3082], ["In", "4a", 0.3487, 0.0663, 0.0032], ["Ge", "4a", 0.2877, 0.2244, 0.2525], ["Se", "4a", 0.0147, 0.2762, 0.4789], ["Se", "4a", 0.208, 0.006, 0.8069], ["Se", "4a", 0.2128, 0.2582, 0.0606], ["Se", "4a", 0.2452, 0.4588, 0.341], ["Se", "4a", 0.4122, 0.1953, 0.6214], ["Se", "4a", 0.4817, 0.2344, 0.2987]]}}, "measured": ["Measured at an unlisted temperature: a = 12.707 Å, b = 8.116 Å, c = 12.760 Å and β = 108.70° (Zhou et al., Dalton Transactions, 2016; COD 7038848). The relaxed volume is 3.9% larger. In the measured cell, the relaxed fractional coordinates put every atom within 0.16 Å of its measured place."], "notes_on_the_results": {"notes": ["Relaxed Na₂In₂GeSe₆: space group Cc, 22 atoms in the primitive cell, 29.45 Å³ per atom, 4.21 g/cm³", "Neighbours: Na1 has 5 Se at 2.89 to 3.19 Å [distorted NaSe₅ trigonal bipyramid]. Na2 has 4 Se (1 at 2.87, 2 at 2.90 and 1 at 3.07 Å) [NaSe₄, with angles of 94 to 125°]. In1 and In2 have 4 Se at 2.63 to 2.69 Å [InSe₄ tetrahedron, angles 94 to 119°]. Ge has 4 Se (1 at 2.40, 2 at 2.41 and 1 at 2.42 Å) [GeSe₄ tetrahedron, angles 103 to 120°]. Se1 and Se5 have 2 In at 2.63 to 2.66 Å and 2 Na at 2.87 to 2.90 Å. Se2, Se3 and Se6 have 1 Ge at 2.40 to 2.41 Å, 1 In at 2.68 to 2.69 Å and 1 Na at 2.96 to 3.07 Å. Se4 has 1 Ge at 2.42 Å, 1 In at 2.69 Å and 2 Na at 2.90 and 3.19 Å. The shortest Na–Ge distance is 3.79 Å and In–Ge 3.79 Å.", "DFT ends in this structure both from the starting structure and from a learned potential's guess.", "Formation energy: −0.650 eV per atom, from bcc Na (space group Im-3m), fcc In (space group Fm-3m, not its usual form), Ge (space group Fd-3m) and trigonal Se (space group P3_121).", "Magnetism: no moments survive from a start with parallel spins.", "Band gap (rVV10): 1.07 eV, indirect, from a point near k = (0, 0.25, 0) to Γ. At their nearest, the two edges' k-points lie 0.19 Å⁻¹ apart. The least direct gap is 1.10 eV, at Γ. Here k is in the reciprocal axes of the conventional cell."]}, "run_times": {"this_calculation": ["The learned potential PET-MAD, first guess at the structure, which DFT may not use (22 atoms): 12 s on 4 vCPUs (AMD EPYC).", "VASP, rVV10 single point, 3 runs (22 atoms): from 81 s (9 k-points, spin-polarised, light settings) to 3.2 min (32 k-points) on 32 vCPUs, summing to 6.6 min.", "The learned potential PET-OMat, finite-difference Hessian to precondition DFT's relaxation, 2 runs (22 atoms): 12 to 13 s each on 4 vCPUs.", "VASP, rVV10 relaxation, 2 runs (22 atoms, 9 k-points, 4 steps): 3.7 to 4.6 min each on 32 vCPUs.", "VASP, rVV10 single point with band energies (22 atoms, 18 k-points, bands at 64 k-points): 22 min on 32 vCPUs (Intel Xeon).", "Together these used 20 vCPU-hours."]}}